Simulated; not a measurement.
{"formula": "Ba3Ga3N5", "space_group": "P-1", "property": "effective masses", "method": {"name": "r²SCAN without spin–orbit coupling or phonons, as the bare bands' conductivity masses, averaged over each edge's carriers at 300 K", "program": "The DFT code and BoltzTraP2 26.3.1", "known_error": "In our tests against HSE06 with spin–orbit coupling, r²SCAN's mean masses were 8% off for the electrons of 12 semiconductors and 13% off for the holes of nine, which were mostly too light."}, "notes": ["A carrier's mass is the harmonic mean over directions.", "The distance to the next band is the least at one k-point, among the states within 0.1 eV of the edge.", "Coordinates of k are in the reciprocal axes of the conventional cell.", "The remaining notes are on the crystal's structure and ground state.", "The gap in r²SCAN is typically 20 to 30% too narrow, by our tests."], "values": {"electron_mass_mₑ": 0.26, "electron_masses_by_direction_mₑ": {"at 5° from [10−1]": 0.21, "at 29° from [101]": 0.28, "at 6° from b": 0.3}, "electron_density_of_states_mass_mₑ": 0.25, "effective_density_of_conduction_states_at_300_K_per_cm3": 3.2e+18, "conduction_bottom_at": "Γ", "distance_to_the_next_conduction_band_eV": 0.95, "hole_mass_mₑ": 1.8, "hole_masses_by_direction_mₑ": {"at 4° from [111]": 1.1, "at 20° from a": 2.2, "at 4° from [01−1]": 4.1}, "hole_density_of_states_mass_mₑ": 2.5, "effective_density_of_valence_states_at_300_K_per_cm3": 1e+20, "valence_top_at": "zone-boundary point k = (0, 0.5, −0.5)", "distance_to_the_next_valence_band_eV": 0.05}, "structure": {"cell": {"a": 6.045, "b": 7.589, "c": 8.92, "alpha": 108.66, "beta": 101.88, "gamma": 95.68}, "sites": [["Ba", "2i", 0.1565, 0.1618, 0.211], ["Ba", "2i", 0.1702, 0.3592, 0.8756], ["Ba", "2i", 0.3155, 0.9182, 0.6095], ["Ga", "2i", 0.207, 0.466, 0.5742], ["Ga", "2i", 0.3887, 0.6137, 0.287], ["Ga", "2i", 0.4122, 0.8184, 0.9765], ["N", "2i", 0.123, 0.5503, 0.3868], ["N", "2i", 0.2755, 0.722, 0.1225], ["N", "2i", 0.2763, 0.0221, 0.9175], ["N", "2i", 0.3325, 0.2331, 0.5395], ["N", "2i", 0.4443, 0.611, 0.7782]], "relaxed_in": "r²SCAN", "starting_structure": "a guess, made by putting other elements into another crystal's structure, and relaxing or resizing it with learned potentials"}, "ground_state": {"method": "r²SCAN", "program": "dft", "energy_above_hull_meV_per_atom": 26, "magnetic_order": "none"}, "notes_on_the_results": {"notes": ["The remaining notes are on the crystal's structure and ground state.", "Another structure of this formula, a measured one (COD 4001634) in space group C2/c, lies 18 meV per atom below the crystal."]}, "run_times": {"this_property": ["r²SCAN single point with band energies, 5 runs (22 atoms, 30 k-points): from 16 s (bands at 88 k-points) to 32 s (bands at 320 k-points) on 16 vCPUs (AMD EPYC), summing to 2.1 min.", "r²SCAN single point with band energies (22 atoms, 30 k-points, bands at 1 k-point): 17 s on 4 vCPUs (AMD EPYC).", "BoltzTraP2, band interpolation and Boltzmann transport (22 atoms, 5 bands, 614 irreducible k-points): 7 s on 4 vCPUs (AMD EPYC).", "Together these used 36 vCPU-minutes."]}}